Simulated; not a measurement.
{"formula": "RbPb2Br5", "space_group": "I4/mcm", "property": "relaxed structure and ground state", "method": {"name": "LDA", "program": "dft", "in_general": "The crystal is relaxed with density functional theory in a plane-wave PAW code, using LDA, the local density approximation, with spin. DFT starts from a learned potential's guess (PET-MAD or PET-OMat) where that lies near the starting structure, and from the starting structure too where the guess goes far. A few collinear magnetic orders are tried wherever a moment survives, and the relaxation keeps the starting symmetry unless such an order lowers it. All this is at 0 K, for perfectly ordered crystals, without zero-point energy, spin–orbit coupling, a Hubbard U or long-range dispersion forces.", "caveats": ["Spin–orbit coupling, which is left out, may narrow this gap. In our tests on 186 insulators with lead, pooled over methods from PBE and r²SCAN to hybrids and G₀W₀, it took 0.3 eV off the gap in the median, and up to 1.4.", "Its PAW files were made for PBE, and in tests two programs' LDA formation energies typically differed by 0.01 eV per atom, and by 0.02 in oxides."]}, "values": {"volume_Å3_per_atom": 29.42, "density_g_per_cm3": 6.35, "formation_energy_eV_per_atom": -1.133, "band_gap_eV": 2.79, "least_direct_gap_eV": 2.89, "magnetic_order": "none"}, "structure": {"cell": {"a": 8.212, "c": 13.958}, "sites": [["Rb", "4a", 0, 0, 0.25], ["Pb", "8h", 0.1601, 0.6601, 0], ["Br", "4c", 0, 0, 0], ["Br", "16l", 0.153, 0.653, 0.3611]], "relaxed_in": "LDA", "starting_structure": "a measured one from the Crystallography Open Database", "before_relaxation": {"space_group": "I4/mcm", "cell": {"a": 8.41, "c": 14.5}, "sites": [["Rb", "4a", 0, 0, 0.25], ["Pb", "8h", 0.158, 0.658, 0], ["Br", "4c", 0, 0, 0], ["Br", "16l", 0.163, 0.663, 0.365]]}}, "measured": ["Measured at an unlisted temperature: a = 8.410 Å and c = 14.500 Å (Journal of the Chemical Society, page 119, 1937; COD 1010211). Cells that old were often given in kX units, and so may be 0.2% too short. The relaxed volume is 8.2% smaller. In the measured cell, the relaxed fractional coordinates put every atom within 0.14 Å of its measured place."], "notes_on_the_results": {"notes": ["Relaxed RbPb₂Br₅: space group I4/mcm, 16 atoms in the primitive cell, 29.42 Å³ per atom, 6.35 g/cm³", "Neighbours: Rb has 10 Br (8 at 3.48 and 2 at 3.49 Å). Pb has 8 Br (2 at 2.91, 2 at 3.09 and 4 at 3.22 Å). Br1 has 4 Pb at 3.09 Å and 2 Rb at 3.49 Å. Br2 has 3 Pb (1 at 2.91 and 2 at 3.22 Å) and 2 Rb at 3.48 Å. The shortest Pb–Pb distance is 3.72 Å.", "Formation energy: −1.133 eV per atom, from bcc Rb (space group Im-3m), fcc Pb (space group Fm-3m) and solid Br₂ (space group Cmce).", "Magnetism: no moments survive from a start with parallel spins.", "Band gap (LDA): 2.79 eV, indirect, from a point near k = (0.56, 0, 0.02) to the zone-boundary point k = (0, 0, 1). The least direct gap is 2.89 eV, at the zone-boundary point k = (0, 0, 1). Spin–orbit coupling, which is left out, may narrow this gap. In our tests on 186 insulators with lead, pooled over methods from PBE and r²SCAN to hybrids and G₀W₀, it took 0.3 eV off the gap in the median, and up to 1.4. Here k is in the reciprocal axes of the conventional cell."]}, "run_times": {"this_calculation": ["LDA single point, 2 runs (16 atoms): 14 s (16 k-points, spin-polarised) and 19 s (5×5×5 k-mesh) on 4 vCPUs (Intel Xeon).", "LDA relaxation (16 atoms, 16 k-points, 6 steps): 16 s on 4 vCPUs (Intel Xeon).", "LDA single point with band energies, 3 runs (16 atoms, 3×3×3 k-mesh): from 14 s (bands at 31 k-points) to 21 s (bands at 37 k-points) on 4 vCPUs (Intel Xeon), summing to 54 s.", "Together these used 6.9 vCPU-minutes."]}}